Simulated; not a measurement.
{"film": "amorphous Ga–Zn oxide (Ga:Zn = 2:1)", "defect": "one added H", "method": "Plane-wave PAW DFT in VASP 6.6.1, with the potentials In_d, Ga_d_GW, Zn, O and H, at 450 eV, in a periodic amorphous cell of about 72 metal atoms, made self-consistent at the one k-point (¼, ¼, ¼). Each run begins with a rough one in PBEsol, which in a charged cell gives a BRMIX warning, as it starts from neutral atoms. Every run is a single point at a structure that r²SCAN relaxed in our DFT code, in a cell that a learned potential had quenched. A defect's structure is a minimum from a search about one site. It needn't be the lowest there, nor its charge the stable one. The cell has one defect for about 100 O, and a uniform background cancels any charge. Its O are matched to the perfect film's by the least movement, which also names any vacant site, and a distance from the defect is from the nearest of that site and its H. r²SCAN and LAK are meta-GGAs, and HSE06 is a screened hybrid. A quadrupole coupling, as NMR sees it, is C_Q = eQV_zz/h, where V_zz is the largest principal value in size of the electric field gradient at the nucleus, with the atoms at rest and no spin. η is that tensor's asymmetry, from 0 to 1, and near 1 the sign of C_Q means little. Q is 2.85783 for ²H, −25.58 for ¹⁷O, 772 for ¹¹⁵In, 107 for ⁷¹Ga and 122 for ⁶⁷Zn, in mb (Pyykkö, Mol. Phys. 116, 1328, 2018), the last good to 8%. The cores are frozen, so their polarisation is left out. The atoms described are any H, any hydroxyl's O, the nearest metal to any H on metal and, where electrons are trapped, the nearby metal or pair of metals whose spheres gain most s electrons in r²SCAN. Beside an H, those must also match the metals that hold the electrons in our DFT code. If that leaves no O or no metal, the most changed one is added, which is that within 4 Å whose 1s level the defect moves most, up or down. In, Ga and Zn count as bonded to O within 2.65, 2.35 and 2.5 Å, and to H within 2.45, 2.2 and 2.25, and H to O within 1.3.", "film's_making": "The film is modelled by 8 cubic, periodic and stoichiometric cells of 168 atoms, with no surface and no hydrogen of their own. A learned potential cooled each from a melt, at 10 K/ps from 1,900 to 700 K, at no pressure. r²SCAN relaxed the cells to zero pressure, though a cube keeps a shear stress of about 1 GPa, and aged them: it put a vacancy (neutral, and +2) or a proton at each O, or a hydride beside each metal atom, relaxed, undid that and relaxed again, and kept any form that was over 0.04 eV lower with no O–O or metal–metal bond. A wider search can still find lower ones. A sputtered or ALD film isn't made so, and its structure may differ.", "known_errors": "Against PySCF's r²SCAN with all electrons in 11 small molecules, the gradients at In, Ga and Zn were on average 10 to 12% too small with the usual potentials, and 2 to 4% with semicore ones, which free the next s and p shells. With either they were about 4% too small at O, and 3% too large at H. In four cells of amorphous InGaZnO₄, semicore potentials raised In's by 10%, Ga's by 9% and Zn's by 4%. No value here is corrected for that. In five defects' cells with the usual potentials, a cutoff of 600 eV or four k-points moved an element's in r²SCAN by under 1% on average. No larger cell was tried, and no second code has repeated a film.", "lab_check": "Against seven measured couplings of Zn, Ga and O in crystalline oxides and hydroxides, r²SCAN's median miss was 20%, which misses our bar of 15%, LAK's 20% and HSE06's 18%. r²SCAN's were 20 to 26% too small at three Ga, 43% at the one Zn, and up to 17% too large at three O. With semicore potentials, which we tried afterwards, its median miss was 18%. We found none at In or H, or in a film.", "series": "Quadrupole couplings: added H atoms in amorphous Ga–Zn oxide (Ga:Zn = 2:1)", "cell": {"name": "cell 7, site 88", "atoms_with_no_defect": "Ga48 Zn24 O96", "side_Å": 12.9, "film's_density_g/cm³": 5.08}, "charge": "−1", "hydrogen_is": "a hydroxyl", "atoms_within_4_Å_of_the_defect_or_described_below,_by_their_numbers_in_this_cell,_xyz_in_Å": "H 168: 0.00 0.00 0.00; O 160: -0.83 0.47 -0.17; O 103: 1.21 -0.64 1.41; O 98: 0.67 -0.41 -2.23; Ga 29: -0.48 2.37 -0.11; Ga 34: -1.06 0.31 -2.24; O 88: 1.21 2.21 0.63; Ga 46: -0.23 -0.99 2.42; Ga 31: 1.90 1.01 1.85; Zn 66: 2.22 -2.01 0.26; O 152: -1.06 0.66 2.76; O 101: -1.46 -2.10 1.65; O 109: 0.74 -2.92 -0.76; O 82: -0.90 2.28 -2.03; O 124: 3.09 -0.57 -0.77; Ga 47: 0.83 -2.20 -2.44; Zn 56: 2.47 0.39 -2.33; Ga 43: -2.63 1.22 1.91; O 153: -2.17 2.63 0.78; Ga 45: -3.08 -1.71 0.79; O 99: -3.56 0.04 0.87; O 78: -2.87 -2.57 -0.82; Ga 16: -3.16 -1.09 -2.12; Zn 49: 2.95 2.67 -0.14", "about_this_form": ["Its H is bonded as at charge +1, and metals nearby trap the two further electrons. Except in Ga-rich films with no In, such forms nearly always lie over their site's form at +1 in HSE06, even with the Fermi level at the conduction edge.", "The film doesn't go back once this defect is undone, so its changes include a lasting rearrangement."], "nuclei": [{"nucleus": "²H of atom 168", "is": "a hydroxyl's H", "neighbours_(and_how_many_O_each_metal_has)": "nearest O at 0.973 and 1.97 Å; its O has Ga at 1.93 Å (5 O), Ga at 2.09 Å (4 O)", "C_Q_MHz": {"r²SCAN": 0.267, "LAK": 0.267, "HSE06": 0.269}, "η": {"r²SCAN": 0.02, "LAK": 0.02, "HSE06": 0.03}}, {"nucleus": "¹⁷O of atom 160", "is": "a hydroxyl's O", "neighbours_(and_how_many_O_each_metal_has)": "Ga at 1.93 Å (5 O), Ga at 2.09 Å (4 O); H at 0.973 Å", "from_the_defect_Å": 0.97, "in_the_perfect_film": "Ga at 1.79 Å (4 O), Ga at 1.79 Å (4 O)", "moved_from_there_Å": 2.05, "in_the_perfect_film_in_r²SCAN": {"C_Q_MHz": -5.15, "η": 0.65}, "C_Q_MHz": {"r²SCAN": -5.67, "LAK": -5.93, "HSE06": -5.72}, "η": {"r²SCAN": 0.46, "LAK": 0.41, "HSE06": 0.46}}, {"nucleus": "⁷¹Ga of atom 16", "is": "a metal with a share of the trapped electrons", "neighbours": "O at 1.84, 1.92 and 1.99 Å; nearest metal Ga at 2.52 Å", "from_the_defect_Å": 3.95, "in_the_perfect_film": "O at 1.79, 1.80, 1.87 and 1.92 Å; nearest metal Ga at 2.94 Å", "moved_from_there_Å": 0.3, "s_electrons_gained_in_r²SCAN": 0.11, "in_the_perfect_film_in_r²SCAN": {"C_Q_MHz": -20.3, "η": 0.95}, "C_Q_MHz": {"r²SCAN": -29.6, "LAK": -31.0, "HSE06": -30.9}, "η": {"r²SCAN": 0.74, "LAK": 0.7, "HSE06": 0.72}}, {"nucleus": "⁷¹Ga of atom 34", "is": "a metal with a share of the trapped electrons", "neighbours": "O at 1.88, 1.99, 2.09 and 2.12 Å; nearest metal Ga at 2.52 Å", "from_the_defect_Å": 2.5, "in_the_perfect_film": "O at 1.79, 1.81, 1.89 and 1.91 Å; nearest metal Ga at 3.02 Å", "moved_from_there_Å": 0.55, "s_electrons_gained_in_r²SCAN": 0.06, "in_the_perfect_film_in_r²SCAN": {"C_Q_MHz": -18.1, "η": 0.15}, "C_Q_MHz": {"r²SCAN": -22.8, "LAK": -24.4, "HSE06": -23.8}, "η": {"r²SCAN": 0.38, "LAK": 0.36, "HSE06": 0.38}}], "other_atoms_within_4_Å": {"columns": "the atom (and its neighbours), its distance from the defect in Å, C_Q in MHz in the perfect film in r²SCAN, the same here in r²SCAN, LAK and HSE06, and η here in r²SCAN", "rows": ["O 103 (Ga2Zn) 1.97 5.70 5.25 4.94 5.41 0.50", "O 98 (Ga2Zn) 2.37 5.80 6.33 5.99 6.48 0.17", "Ga 29 (5 O, was 4 O) 2.42 -14.1 15.2 15.1 15.8 0.10", "O 88 (Ga2Zn) 2.60 5.77 5.32 5.03 5.49 0.62", "Ga 46 (4 O) 2.62 -18.7 -15.6 -15.6 -16.1 0.52", "Ga 31 (4 O) 2.84 19.9 17.0 16.9 17.5 0.53", "Zn 66 (5 O) 3.01 17.0 14.5 14.9 14.5 0.71", "O 152 (Ga3) 3.03 5.66 5.85 5.52 6.03 0.18", "O 101 (Ga3) 3.05 6.06 5.99 5.64 6.16 0.34", "O 109 (Ga2Zn) 3.11 5.08 5.21 4.89 5.36 0.76", "O 82 (Ga3Zn) 3.18 3.44 2.60 2.46 2.70 0.71", "O 124 (GaZn2) 3.23 4.25 -4.28 -4.09 -4.41 0.95", "Ga 47 (4 O) 3.39 13.5 11.8 11.8 12.3 0.58", "Zn 56 (4 O) 3.42 24.8 24.3 24.7 24.6 0.31", "Ga 43 (4 O) 3.47 15.4 14.1 14.0 14.5 0.16", "O 153 (Ga3) 3.50 5.70 5.15 4.83 5.37 0.74", "Ga 45 (4 O) 3.61 -14.5 -16.2 -16.2 -16.9 0.82", "O 99 (Ga2Zn) 3.67 6.73 6.40 5.97 6.57 0.43", "O 78 (Ga3) 3.94 6.59 6.56 6.11 6.75 0.35", "Zn 49 (4 O) 3.98 -23.9 -25.9 -26.1 -27.0 0.65"]}, "run_times": ["r²SCAN ground state, with core levels and field gradients, in VASP, 2 runs (168 to 169 atoms): 568 to 1,097 s each on 16 vCPUs (AMD EPYC).", "LAK ground state, with core levels and field gradients, in VASP (169 atoms): 430 s on 16 vCPUs (AMD EPYC).", "HSE06 ground state, with core levels and field gradients, in VASP (169 atoms): 4,779 s on 16 vCPUs (AMD EPYC)."]}